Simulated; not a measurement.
{"formula": "La4GaSbN", "space_group": "Cmcm", "property": "relaxed structure and formation energy", "method": {"name": "r²SCAN+rVV10", "program": "dft"}, "notes": ["DFT took every step of the relaxation. No distortion of lower symmetry was looked for, except any that an order of spins or orbitals brings, so the crystal may be unstable against one.", "The values with spin–orbit coupling rest on a further run, with no atom moved. All the others leave it out.", "The hull is built from a list of measured and predicted phases of these elements, in the same method. Most of those were relaxed by a learned potential and then loosely by DFT, which in a few left the potential's cell as it was.", "The states at the Fermi level are averaged over about 0.1 eV.", "A label such as La1 counts that element's sites, in the structure's order.", "Our list of phases has no other structure of this formula, so none was compared."], "caution": "Some of these results are doubtful; see the notes after them.", "structure": {"cell": {"a": 6.962, "b": 16.434, "c": 6.996}, "sites": [["La", "4c", 0, 0.0778, 0.25], ["La", "4c", 0, 0.4132, 0.25], ["La", "8d", 0.25, 0.25, 0], ["Ga", "4c", 0, 0.8837, 0.25], ["Sb", "4c", 0, 0.6081, 0.25], ["N", "4c", 0, 0.2365, 0.25]], "relaxed_in": "r²SCAN+rVV10", "before_relaxation": {"source": "a calculated one from the Alexandria database", "space_group": "Cmcm", "cell": {"a": 6.994, "b": 16.498, "c": 7.031}, "sites": [["La", "4c", 0, 0.08, 0.25], ["La", "4c", 0, 0.4133, 0.25], ["La", "8d", 0.25, 0.25, 0], ["Ga", "4c", 0, 0.8837, 0.25], ["Sb", "4c", 0, 0.6081, 0.25], ["N", "4c", 0, 0.2336, 0.25]]}}, "values": {"formation_energy_eV_per_atom": -1.072, "energy_above_hull_meV_per_atom": 70, "cohesive_energy_eV_per_atom": 5.01, "band_gap_eV": 0.0, "states_at_fermi_level_per_eV_per_atom": 0.71, "unenhanced_sommerfeld_coefficient_mJ_per_K2_per_mol_of_atoms": 1.67, "density_g_per_cm3": 6.32, "volume_Å3_per_atom": 28.59, "magnetic_order": "none", "formation_energy_with_spin_orbit_eV_per_atom": -1.074, "band_gap_with_spin_orbit_eV": 0.0, "states_at_fermi_level_with_spin_orbit_per_eV_per_atom": 0.71, "dimensions_of_bonding": 3, "is_polar": false, "nearest_neighbours_Å": {"La–N": 2.48, "La–Ga": 3.19, "La–Sb": 3.2}, "neighbours": {"La1": "1 N at 2.61 Å, 3 Ga (1 at 3.19 and 2 at 3.55 Å), 2 Sb at 3.52 Å and 4 La at 3.75 Å", "La2": "1 N at 2.90 Å, 3 Sb (1 at 3.20 and 2 at 3.52 Å), 2 Ga at 3.51 Å and 4 La at 3.64 Å", "La3": "2 N at 2.48 Å (180° apart), 2 Ga at 3.30 Å, 2 Sb at 3.40 Å and 8 La at 3.48 to 3.75 Å", "Ga": "9 La at 3.19 to 3.55 Å", "Sb": "9 La (1 at 3.20, 4 at 3.40 and 4 at 3.52 Å)", "N": "6 La (4 at 2.48, 1 at 2.61 and 1 at 2.90 Å) [NLa₆ octahedron, uneven bonds, angles 85 to 95°]"}, "lowest_mixture_of_other_formulas": [{"formula": "La2SbN", "space_group": "P4/nmm", "share_of_atoms": 0.381, "formation_energy_eV_per_atom": -1.608, "structure_is_by_analogy": true}, {"formula": "La3Ga2", "space_group": "C2/c", "share_of_atoms": 0.238, "formation_energy_eV_per_atom": -0.59, "structure_is_by_analogy": true}, {"formula": "La3GaN", "space_group": "Imma", "share_of_atoms": 0.238, "formation_energy_eV_per_atom": -0.98, "structure_is_by_analogy": true}, {"formula": "La2Sb", "space_group": "I4/mmm", "share_of_atoms": 0.143, "formation_energy_eV_per_atom": -1.091, "structure_is_from": "the Materials Project"}], "energy_above_that_mixture_meV_per_atom": 70, "lower_form_from_a_second_start": {"space_group": "Cmcm", "cell": {"a": 6.878, "b": 17.131, "c": 6.865}, "sites": [["La", "4c", 0, 0.0622, 0.25], ["La", "4c", 0, 0.416, 0.25], ["La", "8d", 0.25, 0.25, 0], ["Ga", "4c", 0, 0.8842, 0.25], ["Sb", "4c", 0, 0.61, 0.25], ["N", "4c", 0, 0.2773, 0.25]]}}, "notes_on_the_results": {"notes": ["Started from a learned potential's guess instead, DFT relaxes the crystal into another form, with space group Cmcm and 28.89 Å³ per atom, which is 7 meV per atom lower, and which the energy above the hull doesn't count.", "Neighbours in that form: La1 has 3 Ga (1 at 3.05 and 2 at 3.55 Å), 2 Sb at 3.54 Å and 6 La (4 at 4.03 and 2 at 4.04 Å). La2 has 1 N at 2.38 Å, 3 Sb (1 at 3.32 and 2 at 3.46 Å), 2 Ga at 3.48 Å and 4 La at 3.74 Å. La3 has 2 N at 2.47 Å (180° apart), 2 Ga at 3.34 Å, 2 Sb at 3.41 Å and 8 La at 3.43 to 4.03 Å. Ga has 9 La at 3.05 to 3.55 Å. Sb has 9 La at 3.32 to 3.54 Å. N has 5 La (1 at 2.38 and 4 at 2.47 Å) [NLa₅ square pyramid].", "The other values and the later notes are of the crystal, and not of that form.", "The formation energy is relative to double hcp La, α-Ga, rhombohedral Sb and N₂ molecules.", "No lower state came from starting with parallel or opposed spins. The first, coarse run had moments, which died in the relaxation."], "on_the_method": {"known_error": "On compounds with a large volume per atom in our tests, it missed measured formation enthalpies by 0.06 eV per atom and volumes by 1.7% on average. Its competing phases and elements may have used any of our builds. Put on one zero, their energies agreed within 0.13 meV per atom in nine of ten, but about one magnetic run in fifty ended in another state."}}, "run_times": {"relaxation_and_ground_state": ["The learned potential PET-MAD, first guess at the structure, which DFT may not use (14 atoms): 12 s on 4 vCPUs (AMD EPYC).", "r²SCAN+rVV10 single point, 8 runs (14 atoms): from 17 s (96 k-points, light settings) to 42 s (36 k-points, spin-polarised) on 4 vCPUs (AMD EPYC), summing to 3.1 min.", "r²SCAN+rVV10 single point, 24 runs: from 8 s to 39 s (both of those: 14 atoms, 90 k-points, spin-polarised, light settings) on 16 vCPUs (AMD EPYC), summing to 8.5 min.", "r²SCAN+rVV10 relaxation, 4 runs (14 atoms): from 21 s (36 k-points, spin-polarised, 4 steps) to 68 s (120 k-points, spin-polarised, 6 steps) on 16 vCPUs (AMD EPYC), summing to 2.9 min.", "r²SCAN+rVV10 single point with band energies (14 atoms, 120 k-points, bands at 128 k-points): 20 s on 16 vCPUs (AMD EPYC).", "r²SCAN+rVV10 single point with density of states (14 atoms, 75 k-points, 600-point k-mesh for the density of states): 23 s on 16 vCPUs (AMD EPYC).", "r²SCAN+rVV10+SOC single point with density of states (14 atoms, 75 k-points, 600-point k-mesh for the density of states): 84 s on 16 vCPUs (AMD EPYC).", "Together these used 3.8 vCPU-hours."]}}